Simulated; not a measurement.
{"title": "Electromigration: the electrons' wind on Zr as it jumps into a vacancy of ZrAl", "method": "Plane-wave PAW DFT, at 570 eV with a Fermi–Dirac smearing of 0.1 eV and no spin–orbit coupling, in a cell of 96 sites at the cold lattice. r²SCAN relaxed this named jump's ends, from shaken starts, and its path, by a nudged elastic band of five images that also tried three routes to the side, and searched its start and top for lower electronic states. Other routes through the crystal weren't searched here. On a spline through that band, and with no further relaxation, 13 images (half of them by symmetry) gave self-consistent Hamiltonians on 4×4×4 k-points, which the program projected on s, p and d orbitals on 2×2×2. The highest energy is that of a parabola through the top three. The wind is from our own script, and not from that program. It sets each Hamiltonian into the infinite crystal, solves for the scattered waves at the Fermi level (broadened by 0.06 eV) to all orders, fills them as a current would with one relaxation time for all, and sums their work on the atom and its yielding neighbours. Between images it interpolates the Hamiltonians by a cubic, and takes more points of that wherever the force peaks. PBEsol, RPBE and LAK take the same path, scaled to each one's own volume of the crystal, and start from the same spin state. This is a jump in the bulk, whereas atoms in a thin line mostly move along its boundaries and faces. LAK's energies aren't given.", "our tests": "From cells of 64 sites to ones of 108 or 125, r²SCAN's K changed by 1 to 11% for the own atoms of Al, Cu and Mo, by 9 µΩ·cm (over half of a value near zero) for Rh's, and by 40% for Ni in NiAl. From about 100 sites to twice as many, it changed by 7% for that jump and by 4% for one of Al in CuAl2. Twice as many images changed it by 2% or less for Mn in Cu and Nb in Al3Nb, by 3 and 12 µΩ·cm (17% and nearly all, of values near zero) for Ir in IrAl and Rh in RhSi, and by 6 to 48% for Co in Cu, Rh, Ir, W and Co2Si, whose electronic state seems to switch on the way. A band of 11 images changed it by at most 5% in five crooked jumps, and twice the broadening raised Mo's by 11%. On unrelaxed jumps in PBEsol, a rough second route through the program's own linear response gave the force at the top within about 15% in Cu and Al and 35% in Mo. The single relaxation time is untested, and matters most where electrons and holes nearly cancel.", "lab check": "This method missed its lab check. Against 14 firmly measured effective charges times resistivities, nearly all in noble or simple metals, the main method had the wrong sign in 1 (sodium, whose cold cell distorted), and erred by a factor of 1.7 on average, with a wrong sign counted as tenfold. Against 14 less certain ones it had the wrong sign in 4, and the factor was 3.3. In transition metals its sign was wrong in 3 of 4. Most measurements include the direct force, and laboratories differ severalfold. We found none for Ru, Mo, Rh, Ir, W or a compound.", "host": {"formula": "ZrAl", "structure": "CrB type", "space group": "Cmcm (63)", "a, b and c in r²SCAN, Å": [3.37, 10.904, 4.275]}, "jump": {"sites": "from the Zr site to another", "length, Å": 3.36, "in units of a, b and c": [0.5, -0.18, 0.5], "its path, in r²SCAN": "With its copies this jump leads only within layers. By itself it then carries matter only that way, so K along the jump needn't be that of the drift."}, "result": {"about": "K is the current's work over the whole jump, divided by the jump's length, the charge e and the current density. It's negative where the atom is pushed along the electrons' flow, towards the anode, and K over the metal's resistivity is the wind's part of this jump's effective charge Z*. The field's direct force isn't in it. An element's measured Z* combines all the jumps that carry it through the crystal, and a solute's also has the flow of vacancies around it.", "the wind's coefficient K, in µΩ·cm, for a current along the jump": {"r²SCAN": 154, "PBEsol": 201, "RPBE": 168, "LAK": 118}, "K with the Fermi level 0.05 eV lower and higher, in r²SCAN": [161, 138], "direction": "As calculated, with the current along the jump, the wind pushes it against the electrons' flow in each method, and their range is 52% of their mean. K's real sign may be the opposite, since this method often had the wrong sign against the few, uncertain measurements in transition metals.", "K for other currents, over the jump's length in their direction, in r²SCAN": {"along a": 227, "along b": 34, "along c": 211}, "the size of its mean force at 10 MA/cm², in r²SCAN, eV/µm": 0.15, "the highest energy over the start, with no current, eV": {"r²SCAN": 1.59, "PBEsol": 1.45, "RPBE": 1.42}, "rates": {"about": "The common logarithm of (kT/h) exp(−E/kT), per second, for this jump once the vacancy is there, with the highest energy as E. The prefactor is assumed, so it may be a power of ten or two off. In our tests, larger cells changed such barriers by up to 7%, or by up to about 2.5 powers of ten at 105 °C.", "105 °C": {"r²SCAN": -8.3, "PBEsol": -6.4, "RPBE": -6.0}, "400 °C": {"r²SCAN": 1.2, "PBEsol": 2.3, "RPBE": 2.5}}}, "along the path, in r²SCAN": {"the atom's progress along the jump at each image, Å": [-0.03, 0.14, 0.36, 0.67, 1.01, 1.35, 1.68, 2.01, 2.35, 2.7, 3.0, 3.22, 3.39], "energy at each image, eV": [0.0, 0.08, 0.32, 0.74, 1.21, 1.5, 1.59, 1.5, 1.21, 0.74, 0.32, 0.08, 0.0], "K in each stretch between images, µΩ·cm": [233, 380, 386, 71, -63, 47, 47, -64, 71, 386, 382, 233], "its nearest atoms in r²SCAN, Å": {"at the start": ["1 Al at 2.86", "1 Al at 2.87", "1 Al at 2.89", "1 Al at 2.91", "1 Al at 2.93", "1 Al at 3.00", "1 Al at 3.02", "1 Zr at 3.29", "1 Zr at 3.35", "1 Zr at 3.39", "2 Zr at 3.41"], "at the top": ["2 Al at 2.67", "2 Zr at 3.02", "2 Al at 3.14"]}, "the whole defect's resistivity, µΩ·cm per at.%": {"by our script, with Ziman's formula, along the jump": {"at the start": 49.9, "at the middle image": 69.2}, "at the start, as a mean over directions": {"by that formula": 46.6, "by the program's own solver, in r²SCAN": 43.6}}}, "series": ["The electrons' wind on the host atoms in conductors for wiring"], "structures, in r²SCAN": {"crystal": {"primitive vectors, Å": [[3.3703, 0.0, 0.0], [0.0, 0.0, 4.2747], [1.6852, -5.4522, 0.0]], "atoms, Å": ["Zr 3.3703 -1.7376 3.206", "Zr 1.6852 -3.7146 1.0687", "Al 3.3703 -4.6778 3.206", "Al 1.6852 -0.7744 1.0687"], "supercell, in primitive vectors": [[3, -2, 0], [3, 2, 0], [-1, -2, 2]]}, "the jump's two sites, Å": [[3.3703, -1.7376, 3.206], [5.0555, -3.7146, 5.3433]], "the atom and its nearest at the start, from its first site": ["Zr -0.013 0.007 -0.025", "Al 1.682 0.952 -2.132", "Al -1.649 0.948 2.139", "Al -1.718 0.962 -2.149", "Al 1.684 0.961 2.139", "Al 0.207 -2.911 0.074", "Al -1.684 2.5 0", "Al 1.684 2.505 0.006", "Zr -1.646 -1.989 -2.062", "Zr -3.36 -0.003 0.022", "Zr 3.379 0.007 -0.026", "Zr 1.684 -1.98 -2.21", "Zr -1.714 -2.01 2.139", "Zr 0.002 3.464 -2.132", "Zr -0.004 3.477 2.14", "Zr -0.009 -0.006 -4.269", "Al 3.159 -2.912 0.074", "Zr -0.013 0.008 4.303", "Al -3.439 -2.934 -0.006", "Al 0.003 -4.479 -2.123", "Al 0.089 -4.497 2.139"], "the atom and its nearest at the top, from its first site": ["Zr 0.843 -0.988 1.068", "Al -0.204 -3.148 -0.093", "Al 1.888 1.172 2.231", "Zr 3.436 0.077 -0.047", "Zr -1.751 -2.054 2.185", "Al 3.16 -2.857 0.075", "Al -1.475 0.879 2.062", "Zr 1.61 -2.027 -2.148", "Zr 0.075 0.05 4.285", "Al 1.42 0.862 -2.004", "Al 0.265 -2.839 4.142", "Al 1.618 2.498 0.013", "Al 0.067 -4.475 2.124", "Zr -1.697 -1.972 -2.159", "Zr 3.382 -0.005 4.296", "Al -1.565 2.506 0.01", "Al 3.249 -4.483 2.127", "Al -1.502 0.94 -2.083", "Al 3.187 -2.917 4.22", "Zr 5.039 -1.993 2.112", "Zr -3.354 0.016 0.025"]}, "run_times": ["r²SCAN relaxation of the perfect crystal (4 atoms): 30 s on 8 vCPUs (AMD EPYC).", "r²SCAN relaxations and nudged elastic band in the DFT code (95 atoms): 4,644 s on 16 vCPUs (AMD EPYC).", "r²SCAN single points along a jump, with their models in local orbitals, in the DFT code (95 atoms): 3,430 s on 32 vCPUs (AMD EPYC 9755).", "PBEsol stresses of the perfect crystal, for its volume, in the DFT code (4 atoms): 72 s on 8 vCPUs (AMD EPYC).", "PBEsol single points along a jump, with their models in local orbitals, in the DFT code (95 atoms): 3,125 s on 32 vCPUs (AMD EPYC 9755).", "RPBE stresses of the perfect crystal, for its volume, in the DFT code (4 atoms): 73 s on 8 vCPUs (AMD EPYC).", "RPBE single points along a jump, with their models in local orbitals, in the DFT code (95 atoms): 1,152 s on 32 vCPUs (AMD EPYC).", "LAK stresses of the perfect crystal, for its volume, in the DFT code (4 atoms): 68 s on 8 vCPUs (AMD EPYC).", "LAK single points along a jump, with their models in local orbitals, in the DFT code (95 atoms): 1,329 s on 32 vCPUs (AMD EPYC).", "r²SCAN residual resistivity in the DFT code (95 atoms): 191 s on 16 vCPUs (AMD EPYC)."]}